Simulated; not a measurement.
{"formula": "MgHgZn2S4", "space_group": "I-42m", "property": "point defect", "of": {"defect": "Mg vacancy"}, "method": {"name": "HSE06 supercell at one k-point, with the atoms held where r²SCAN left them after a search in PBEsol, and corrected for its size", "program": "VASP 6.6.1, with our DFT code for the band gap and the permittivities, and pydefect 0.10.1 for the correction"}, "notes": ["VASP then ran HSE06 on six of the defect's structures and on the perfect cell, with the atoms held. Those are the states that were stable in r²SCAN or might become so, and the hybrid hasn't tested any other charge. The valence-band top is the perfect cell's highest level, moved by r²SCAN's step from its k-point to the true top, and the gap of 2.7 eV is HSE06's by our DFT code. These values leave out spin–orbit coupling, which hardly changes the ground state's gap.", "At a charge of 0 or above, the vacancy's holes can bond the anions around it in many ways. So further starting structures brought those anions together, or moved one towards the empty site. The most promising new structures, if any, were also relaxed in r²SCAN, and count where it finds them clearly lower. A still lower one isn't ruled out.", "Only the nearest neighbours are listed, so longer bonds may be left out.", "The remaining notes are on the crystal's structure and ground state.", "The gap in r²SCAN is typically 20 to 30% too narrow, by our tests."], "caution": "Some of these results are doubtful; see the notes after them.", "structure": {"cell": {"a": 5.544, "c": 11.337}, "sites": [["Mg", "2a", 0, 0, 0], ["Hg", "2b", 0, 0, 0.5], ["Zn", "4d", 0, 0.5, 0.25], ["S", "8i", 0.2406, 0.2406, 0.1358]], "relaxed_in": "r²SCAN", "starting_structure": "a calculated one from the Alexandria database"}, "values": {"host_band_gap_eV": 2.68, "stable_charges": null, "transition_levels": [{"charges": "+4/+2", "above_valence_band_eV": null, "below_conduction_band_eV": null}, {"charges": "+2/0", "above_valence_band_eV": 0.84, "below_conduction_band_eV": 1.84}, {"charges": "0/-2", "above_valence_band_eV": 1.31, "below_conduction_band_eV": 1.37}]}, "ground_state": {"method": "r²SCAN", "program": "our DFT code", "energy_above_hull_meV_per_atom": 31, "magnetic_order": "none"}, "notes_on_the_results": {"notes": ["Charges from +4 to −2 were calculated, in a supercell of 48 atoms whose images lie 10.4 Å apart. There, at one mean-value k-point, away from Γ, VASP relaxed 43 defect structures with PBEsol, and then, with r²SCAN, the best at each charge that the defect held. A relaxation stops, often at its first step in the second functional, once it is predicted to gain under 4 meV more in the first or 8 meV in the second, and that gain is counted. One that runs out of steps may have up to 50 meV left. The size correction (after Kumagai and Oba) uses a static permittivity of 9.9.", "As the Fermi level rises through the gap, the defect's charge seems to go from +4 to +2, then 0, then −2. (+4/+2) isn't settled: at a charge of +3, no state was found that holds its electron, but with a calculated band mass of 0.22 free-electron masses that would be bound too tightly for a hydrogen-like model. Whatever that state's energy, the charges +4 and +2 cross 0.16 eV above the valence-band top and 2.52 eV below the conduction-band bottom. The charge of +2 may not be stable at all, since the state at a charge of +3 may lie lower. (+2/0) lies 0.84 eV above the valence-band top and 1.84 eV below the conduction-band bottom. It takes more than one electron at once, and there the charge +1 lies at most 0.84 eV higher (which is what a free hole adds to the charge of 0), so the size of any negative U isn't known. (0/−2) lies 1.31 eV above the valence-band top and 1.37 eV below the conduction-band bottom. It takes more than one electron at once (negative U), and there the charge −1 lies 0.34 eV higher.", "Counting from the valence-band top, the study from r²SCAN's energies, in the same gap, has (+4/+2) unsettled at 0.08 eV; (+2/0) at 0.76 eV; (0/−2) at 1.20 eV.", "At a charge of −2, its 4 nearest S (at first 2.44 Å away) move about 0.15 Å inwards. At a charge of 0, its 4 nearest S (at first 2.44 Å away) move by 0.1 to 0.5 Å inwards, and two S have formed a bond of 2.12 Å. At a charge of +2, one S atom nearby moves 2.6 Å, into the empty site, and then has 2 S at 2.09 Å. At a charge of +4, one S atom nearby moves 2.2 Å, into the empty site, and then has 2 S at 1.98 to 2.12 Å, while one other S atom moves 2.0 Å towards the site, and 4 atoms have between them formed 3 S–S bonds of 1.98 to 2.13 Å.", "HSE06 often makes so wide a gap too narrow, by a few tenths of an eV or, in the widest, by over 2 eV, so levels may lie further from one edge or both than is given, and one just inside the true gap may be missed."], "on_the_method": {"known_error": "This sort of defect wasn't checked systematically, but donors' levels deeper than 0.1 eV were 0.3 eV from measured ones on average, and anion vacancies' 0.5 eV."}}, "run_times": {"this_property": ["Our DFT code, r²SCAN single point (8 atoms, 75 k-points): 6 s on 4 vCPUs (AMD EPYC).", "Our DFT code, HSE06 single point (8 atoms, 75 k-points): 24 s on 16 vCPUs (AMD EPYC).", "Our DFT code, r²SCAN single point with band energies (8 atoms, 147 k-points, bands at 4 k-points): 8 s on 4 vCPUs (AMD EPYC).", "Our DFT code, r²SCAN DFPT Γ-point phonons, permittivity and Born charges with their ground state (8 atoms, 5×5×5 k-mesh, further k-points of its own for the field's response): 35 s on 16 vCPUs (AMD EPYC).", "pydefect, finite-size charge corrections, 55 runs: 2 to 4 s each on 4 vCPUs (AMD EPYC), summing to 2.2 min.", "Its runs, timed or not, include those on the perfect crystal, and the semilocal search for the defect's structures."]}}